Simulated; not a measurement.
{"fragment": "SiHCl3", "formula": "SiHCl3", "covered_by": "Si*, 21 in the cell, or 16.9 a nm²", "face": "tetragonal MoSi₂(112)", "about": "Part of a network of reactions for the thermal atomic layer deposition of MoSi2 on itself. The slab was cut from the crystal at rev-vdW-DF2's lattice (a = 3.215, c = 7.867 Å), and is 8.3 Å thick, with its lowest 57% of atoms held and Si outermost. In rev-vdW-DF2 it had the lowest surface energy of 19 endings of 9 low-index faces that aren't polar, each in its smallest cell, at chemical potentials midway between those of the film's equilibria with its two neighbouring solids. In rev-vdW-DF2's tests of this slab with Cl, CO and an adatom, a finer k-mesh than the energies' moved an energy of adsorption by up to 0.02 eV (1.8%), a wider cell (where the site was the same) by 0.03 eV (2.3%), and more held layers by 0.09 eV (7.4%), where the percentages are of those energies' mean size. Its outer atoms shift off their symmetric places, in patterns that lie within 0.02 eV a cell of one another. The film is taken to be this form of the crystal, though it may grow in another, or be amorphous.", "method": "Plane-wave PAW DFT in our DFT code. rev-vdW-DF2 made the structures and vibrations, from starts that learned potentials proposed, and r²SCAN+rVV10, optB88-vdW and RPBE are single points on those structures. optB88-vdW is close kin to rev-vdW-DF2, so their agreement shows little. RPBE has no dispersion, so it binds large fragments too weakly, to the slab and to each other. A star marks what is adsorbed. Energies are electronic, with no zero-point energy unless they say so. PET-MAD ran with D3 dispersion. The slab is Mo24Si60, with its lowest 48 atoms held, in a cell of 1.24 nm² by 30 Å, with a dipole correction. Its k-mesh is 2×2 shifted for structures and 3×3 for energies, which are extrapolated from a Gaussian smearing of 0.2 eV. Each energy had a search for lower electronic states. rev-vdW-DF2's also tested for a magnet, and the other methods have spin only where it found one. In a bond or a structure the slab's atoms are marked (s) and the layer's (l), and z is from the slab's highest atom under the layer alone. Atoms count as bonded within 1.22 times the sum of their covalent radii plus 0.1 Å, and hollows of different stacking aren't told apart. Wavenumbers are with the slab held still, so by the reduced mass the stretch of a bond to one of its atoms is too low, by up to about half where that atom is much the lighter. The layer is held still too, so the stretch of a heavy atom's bond to one of its light atoms can be several times too low. The layer serves as the surface. Its atoms stay near their places in the lowest arrangement found in which all touch the slab, and none of the slab's moves by over about 1.8 Å. Each energy is taken against that layer alone. Whatever the equation names is added to the whole layer. Whether such a layer would form, or last at a process's temperature, isn't tested here.", "the_layer_alone_in_rev-vdW-DF2": {"copies_by_their_bonds": {"Si to 1 Si": 10, "Si to 1 Mo and 2 Si": 5, "Si to 1 Mo and 3 Si": 2, "no bond to the slab": 2, "Si to 1 Mo and 1 Si": 1, "Si to 1 Mo and 4 Si": 1}, "contacts_of_bonding_length_between_copies": {"Si–Si": 33}, "it_rebuilds_the_face": "It moves atoms of the slab by up to about 1.6 Å."}, "known_errors": ["Against 9 binding energies of H, O and small molecules on Ru, Rh and Ir, derived from measurements, the mean absolute error was 0.33 eV (29% of the mean size) in rev-vdW-DF2, 0.49 (43%) in r²SCAN+rVV10, 0.33 (29%) in optB88-vdW and 0.29 (25%) in RPBE. In rev-vdW-DF2, all of them were too strong. RPBE's error is mostly that of NH₃ and two alkanes, which it binds too weakly or not at all. In rev-vdW-DF2, 7 differences between them of over 0.2 eV (0.61 on average) were 25% off, and 100% had the right sign. So rev-vdW-DF2 missed our pass mark (0.2 eV and 25%, with differences under 50% off and 85% right in sign). Trends between faces are barely tested. No measured case had a halogen, a precursor or a large ligand, or was on Mo or a compound.", "That check is of clean faces. Among spectators only two values were checked, water's binding among O on Ru and CO's barrier to burning among O on Rh (with 0.44 of a layer, against the measured 0.5), and the mean absolute error was 0.18 eV (20% of the mean size) in rev-vdW-DF2, 0.33 (37%) in r²SCAN+rVV10, 0.18 (21%) in optB88-vdW and 0.27 (30%) in RPBE. These are too few for a pass.", "A lower arrangement may exist. A fragment that is no step's reactant has seldom had such a start.", "Of 161 random states and tops on covered faces, a search twice as long from another seed found one lower by over 0.1 eV for 29 (18%), by 1.12 eV at most, and only a higher one for 25. It found one for 1 of the 2 that had none.", "In 14 random cases with no spin in the narrower cells, VASP's r²SCAN+rVV10 gave the saddles' heights over their two ends within 0.008 eV of this program's on average (1.0% of their mean size), and 0.04 eV at worst."], "search": "The learned potential PET-MAD relaxed 112 starts, and then 64 changes to the lowest. The starts brought the free molecule down onto the layer, so a lower form may lie behind a barrier. Another learned potential relaxed the lowest again, with more starts. DFT relaxed 5 of the proposed structures.", "reaction": "SiHCl3(g) → SiHCl3*", "its_energy_eV": {"covered": {"rev-vdW-DF2": -0.45, "r²SCAN+rVV10": -0.47, "optB88-vdW": -0.54, "RPBE": 0.3, "range": "0.84 eV, 191% of their mean size (0.09 eV without RPBE)", "signs": "differ, but only by RPBE's"}, "clean": {"rev-vdW-DF2": -0.4, "r²SCAN+rVV10": -0.41, "optB88-vdW": -0.5, "RPBE": 0.22}}, "rise_from_the_clean_face_eV": {"rev-vdW-DF2": -0.05, "r²SCAN+rVV10": -0.06, "optB88-vdW": -0.04, "RPBE": 0.07, "range": "0.13 eV, of values near zero (0.02 eV without RPBE)", "signs": "differ, but only by RPBE's"}, "in_rev-vdW-DF2": {"bonded": "no bond to the slab", "bonded_on_the_clean_face": "no bond to the slab", "bonds_to_the_slab_Å": "none, and the nearest contact is 2.75 Å", "own_bonds_Å": {"Cl1–Si2": 2.04, "Si2–H3": 1.48, "Si2–Cl4": 2.05, "Si2–Cl5": 2.05}, "bader_charge_e": -0.06, "bader_charges_e": {"Cl1": -0.73, "Si2": 2.79, "H3": -0.64, "Cl4": -0.74, "Cl5": -0.74}, "work_function_eV": {"the_layer_alone": 4.62, "with_it": 4.73}, "wavenumbers_cm-1": "8 20 23 34 36 50 162 163 237 457 560 566 729 753 2201", "structure_Å": "Cl1 0.00 0.00 5.62; Si2 0.72 -1.68 4.71; H3 0.82 -1.42 3.25; Cl4 -0.54 -3.26 5.04; Cl5 2.58 -2.12 5.44"}, "doubts": ["Some of these results are doubtful; see the notes after them."], "notes_on_the_results": {"doubts": ["SiHCl3* moves distant atoms of the slab or the layer by up to 0.58 Å, so its energy may include a change of the face itself."]}, "run_times": ["a search for a fragment's layers with the learned potential PET-MAD (113 atoms): 2,237 s on 16 vCPUs (AMD EPYC).", "anneals by molecular dynamics, and relaxations with a learned potential, and not DFT (105 atoms): 147 s on one shared H100.", "relaxations with a learned potential, and not DFT, 2 runs (105 to 110 atoms): 1 to 16 s each on one shared H100.", "rev-vdW-DF2 relaxation of a slab in our DFT code, 10 runs (105 to 110 atoms): 83 to 489 s each on 16 vCPUs (AMD EPYC, Intel Xeon).", "rev-vdW-DF2 single point on a slab in our DFT code, with a search for lower electronic states, 6 runs (105 to 110 atoms): 38 to 846 s each on 16 vCPUs (AMD EPYC, Intel Xeon).", "a search for a fragment's poses with the learned potential PET-MAD (110 atoms): 701 s on 16 vCPUs (AMD EPYC).", "r²SCAN+rVV10 single point on a slab in our DFT code, with a search for lower electronic states, 3 runs (105 to 110 atoms): 128 to 295 s each on 16 vCPUs (AMD EPYC, Intel Xeon).", "optB88-vdW single point on a slab in our DFT code, with a search for lower electronic states, 3 runs (105 to 110 atoms): 58 to 100 s each on 16 vCPUs (AMD EPYC, Intel Xeon).", "RPBE single point on a slab in our DFT code, with a search for lower electronic states, 3 runs (105 to 110 atoms): 50 to 73 s each on 16 vCPUs (Intel Xeon).", "rev-vdW-DF2 force constants of an adsorbate by finite differences in our DFT code (110 atoms): 662 s on 16 vCPUs (AMD EPYC)."]}